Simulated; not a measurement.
{"formula": "BaAg2InSn", "space_group": "Imm2", "property": "plasma frequency and Fermi velocity", "method": {"name": "r²SCAN", "program": "The DFT code and BoltzTraP2 26.3.1", "known_error": "In our tests on 28 metals, its plasma frequencies missed the measured ones by 13% in the median and were mostly too high, most of all in the magnets Fe and FeSn, at 1.7 and 2.6 times the measured."}, "notes": ["BoltzTraP2 interpolated the bands from 258 irreducible k-points. The sums over the Fermi surface are at 300 K, without spin–orbit coupling. The plasma frequency is Drude's, unscreened. All electrons are taken to have one mean free path λ, which isn't calculated. Correlations that make electrons heavier are left out."], "structure": {"cell": {"a": 4.723, "b": 4.853, "c": 11.859}, "sites": [["Ba", "2a", 0, 0, 0], ["Ag", "2a", 0, 0, 0.3784], ["Ag", "2b", 0, 0.5, 0.7353], ["In", "2b", 0, 0.5, 0.2617], ["Sn", "2a", 0, 0, 0.614]], "relaxed_in": "r²SCAN", "starting_structure": "a calculated one from the Alexandria database"}, "values": {"plasma_frequency_eV": 4.09, "rms_fermi_velocity_1e5_m_per_s": 6.03, "resistivity_times_mean_free_path_1e-16_ohm_m2": 21.9, "lowest_plasma_frequency_eV": 3.46, "highest_plasma_frequency_eV": 4.46, "resistivity_times_mean_free_path_along_best_axis_1e-16_ohm_m2": 20.6, "resistivity_times_mean_free_path_along_worst_axis_1e-16_ohm_m2": 23.3}, "ground_state": {"method": "r²SCAN", "program": "dft", "energy_above_hull_meV_per_atom": 26, "magnetic_order": "none"}, "notes_on_the_results": {"notes": ["The plasma frequency is 4.46 eV along c, 4.28 along b and 3.46 along a, with a root mean square of 4.09. On their own k-mesh, these sums have 0.48 states per eV and atom at the Fermi level.", "The resistivity times λ is 20.6 × 10⁻¹⁶ Ω m² along b, 21.8 along c and 23.3 along a, with a harmonic mean of 21.9."]}, "run_times": {"this_property": ["r²SCAN single point with band energies, 2 runs (5 atoms, 320 k-points): 22 s (bands at 110 k-points) and 36 s (bands at 258 k-points) on 4 vCPUs (AMD EPYC).", "r²SCAN single point with band energies (5 atoms, 320 k-points, bands at 320 k-points): 21 s on 16 vCPUs (AMD EPYC).", "BoltzTraP2, band interpolation and Boltzmann transport, 2 runs (5 atoms, 3 bands): 7 s (110 irreducible k-points) and 8 s (258 irreducible k-points) on 4 vCPUs (Intel Xeon).", "Together these used 10 vCPU-minutes."]}}